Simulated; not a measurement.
{"formula": "C15H18N2O", "space_group": "P-1", "property": "band gap", "method": {"name": "HSE06, without phonons or spin–orbit coupling, but for the values that name the coupling", "program": "dft", "known_error": ""}, "notes": ["Coordinates of k are in the reciprocal axes of the conventional cell."], "values": {"band_gap_eV": 3.8, "gap_type": "indirect", "valence_top_at": "zone-boundary point k = (0.5, 0.5, 0.5)", "conduction_bottom_at": "zone-boundary point k = (0.5, 0, 0)", "least_direct_gap_eV": 3.84, "least_direct_gap_at": "zone-boundary point k = (0.5, 0, 0.5)", "band_gap_with_spin_orbit_eV": 3.8}, "structure": {"cell": {"a": 5.282, "b": 9.927, "c": 12.208, "alpha": 75.98, "beta": 85.28, "gamma": 83.85}, "sites": [["C", "2i", 0.0582, 0.0809, 0.2831], ["C", "2i", 0.0914, 0.3564, 0.1647], ["C", "2i", 0.0906, 0.721, 0.8629], ["C", "2i", 0.1078, 0.8585, 0.8024], ["C", "2i", 0.1355, 0.7257, 0.4629], ["C", "2i", 0.1757, 0.6444, 0.3709], ["C", "2i", 0.1992, 0.8755, 0.4192], ["C", "2i", 0.242, 0.1572, 0.3096], ["C", "2i", 0.2533, 0.2954, 0.2497], ["C", "2i", 0.2861, 0.8407, 0.0422], ["C", "2i", 0.2995, 0.6579, 0.562], ["C", "2i", 0.3088, 0.3202, 0.8578], ["C", "2i", 0.3708, 0.7108, 0.019], ["C", "2i", 0.3703, 0.1904, 0.8346], ["C", "2i", 0.4183, 0.8897, 0.1152], ["H", "2i", 0.0656, 0.2712, 0.5063], ["H", "2i", 0.072, 0.6968, 0.2964], ["H", "2i", 0.1086, 0.4622, 0.1164], ["H", "2i", 0.1137, 0.5396, 0.4021], ["H", "2i", 0.1192, 0.8999, 0.0036], ["H", "2i", 0.1523, 0.3892, 0.8173], ["H", "2i", 0.1852, 0.9285, 0.4891], ["H", "2i", 0.253, 0.919, 0.8186], ["H", "2i", 0.2634, 0.5489, 0.5956], ["H", "2i", 0.2613, 0.7115, 0.6307], ["H", "2i", 0.2597, 0.1554, 0.7776], ["H", "2i", 0.318, 0.5512, 0.9472], ["H", "2i", 0.3776, 0.6336, 0.3438], ["H", "2i", 0.374, 0.1116, 0.3746], ["H", "2i", 0.3556, 0.9904, 0.1327], ["H", "2i", 0.395, 0.8786, 0.3809], ["H", "2i", 0.3954, 0.3561, 0.2687], ["H", "2i", 0.5022, 0.6598, 0.5348], ["O", "2i", 0.024, 0.9461, 0.3364], ["N", "2i", 0.2552, 0.6535, 0.9471], ["N", "2i", 0.4324, 0.3699, 0.9284]], "relaxed_in": "r²SCAN+rVV10", "starting_structure": "a measured one from the Crystallography Open Database"}, "ground_state": {"method": "r²SCAN+rVV10", "program": "dft", "energy_above_hull_meV_per_atom": 150, "band_gap_eV": 3.02, "magnetic_order": "none"}, "notes_on_the_results": {"notes": ["Spin–orbit coupling doesn't change the gap in r²SCAN on this structure, and so is taken not to change HSE06's."]}, "run_times": {"this_property": ["HSE06 single point with band energies (72 atoms, 12 k-points, bands at 4 k-points): 44 s on 32 vCPUs (Intel Xeon).", "r²SCAN single point, 2 runs (72 atoms): 14 s (16 k-points) and 26 s (80 k-points) on 16 vCPUs (Intel Xeon).", "r²SCAN single point with band energies, 2 runs (72 atoms, 16 k-points): 36 s (bands at 36 k-points) and 53 s (bands at 82 k-points) on 16 vCPUs (Intel Xeon).", "r²SCAN+SOC single point with band energies (72 atoms, 16 k-points, with a search for the band edges over many further k-points): 28 s on 16 vCPUs (Intel Xeon).", "Together these used 65 vCPU-minutes.", "Of these, the runs added for a study of the band edges with spin–orbit coupling (methods run: r²SCAN, r²SCAN+SOC) used 42 vCPU-minutes.", "A calculation may also rest on runs that weren't added for it."]}}